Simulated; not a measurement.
{"formula": "GdPt2Si2", "space_group": "P4/nmm", "property": "shifts of the vibrations at Γ with pressure", "method": {"name": "harmonic modes at Γ, from force constants by displacements in r²SCAN, in cells with 2% less and more volume, with the shape and atoms relaxed, in the same magnetic order", "program": "The DFT code, with our own scripts for the modes and their slopes", "known_error": "In our only test on a metal, Sb, the slope was nearly twice the measured one, while in 14 insulators without moments, half of 62 measured slopes, all under 10 cm⁻¹ per GPa, were met within 0.4."}, "notes": ["A Grüneisen parameter is −d ln ν/d ln V, and a slope is that times the frequency over the bulk modulus, both at zero pressure and 0 K.", "In our tests, two codes' Grüneisen parameters differed by up to 0.15 for lines above 170 cm⁻¹, and mostly by up to 0.4 for those from 90 to 150, and none under 90 was compared. For a line near 90 cm⁻¹ that pressure softens fast, they were −5.9 and −4.4.", "In our tests on 20 non-magnetic metals in r²SCAN, 1.5 times the k-points along each axis changed the highest line's Grüneisen parameter by 3% or less in 18, and by 10 and 14% in the other two.", "The magnetic order lowers the symmetry, and so splits some lines. Their means are given.", "The k-points can move a metal's low modes far: in our tests a denser mesh raised one by half in one metal, and made a large imaginary one real in another.", "The values leave out spin–orbit coupling.", "The remaining notes are on the crystal's structure and ground state.", "r²SCAN can choose the wrong magnetic order in a metal."], "caution": "Some of these results are doubtful; see the notes after them.", "structure": {"origin_choice": 2, "cell": {"a": 4.199, "c": 9.826}, "sites": [["Gd", "2c", 0.25, 0.25, 0.2543], ["Pt", "2a", 0.75, 0.25, 0], ["Pt", "2c", 0.25, 0.25, 0.6232], ["Si", "2b", 0.75, 0.25, 0.5], ["Si", "2c", 0.25, 0.25, 0.8672]], "relaxed_in": "r²SCAN", "starting_structure": "a measured one from the Crystallography Open Database"}, "values": {"highest_mode_slope_cm-1_per_GPa": 5.8, "highest_mode_gruneisen_parameter": 2.45, "least_gruneisen_parameter_of_modes_from_50_cm-1": 1.6, "modes": [{"frequency_cm-1": 68, "symmetry": "Eu", "allowed_in": "infrared", "gruneisen_parameter": 1.6, "slope_cm-1_per_GPa": 0.7, "kinetic_energy_and_motion": "Pt 90%"}, {"frequency_cm-1": 73, "symmetry": "B1g", "allowed_in": "Raman", "gruneisen_parameter": 2.5, "slope_cm-1_per_GPa": 1.1, "kinetic_energy_and_motion": "Pt 100%"}, {"frequency_cm-1": 79, "symmetry": "Eg", "allowed_in": "Raman", "gruneisen_parameter": 1.6, "slope_cm-1_per_GPa": 0.8, "kinetic_energy_and_motion": "Pt 86%"}, {"frequency_cm-1": 91, "symmetry": "Eg", "allowed_in": "Raman", "gruneisen_parameter": 2.4, "slope_cm-1_per_GPa": 1.3, "kinetic_energy_and_motion": "Pt 53%, Gd 39%"}, {"frequency_cm-1": 95, "symmetry": "Eg", "allowed_in": "Raman", "gruneisen_parameter": 2.8, "slope_cm-1_per_GPa": 1.6, "kinetic_energy_and_motion": "Gd 55%, Pt 44%"}, {"frequency_cm-1": 102, "symmetry": "A1g", "allowed_in": "Raman", "gruneisen_parameter": 2.3, "slope_cm-1_per_GPa": 1.4, "kinetic_energy_and_motion": "Gd 99%"}, {"frequency_cm-1": 111, "symmetry": "Eu", "allowed_in": "infrared", "gruneisen_parameter": 2.6, "slope_cm-1_per_GPa": 1.7, "kinetic_energy_and_motion": "Gd 70%, Pt 28%"}, {"frequency_cm-1": 114, "symmetry": "A2u", "allowed_in": "infrared", "gruneisen_parameter": 2.3, "slope_cm-1_per_GPa": 1.6, "kinetic_energy_and_motion": "Gd 70%, Pt 29%"}, {"frequency_cm-1": 121, "symmetry": "A2u", "allowed_in": "infrared", "gruneisen_parameter": 1.9, "slope_cm-1_per_GPa": 1.4, "kinetic_energy_and_motion": "Pt 93%"}, {"frequency_cm-1": 142, "symmetry": "A1g", "allowed_in": "Raman", "gruneisen_parameter": 1.8, "slope_cm-1_per_GPa": 1.5, "kinetic_energy_and_motion": "Pt 96%"}, {"frequency_cm-1": 278, "symmetry": "Eu", "allowed_in": "infrared", "gruneisen_parameter": 1.79, "slope_cm-1_per_GPa": 3.0, "kinetic_energy_and_motion": "Si 93%; stretches Pt–Si"}, {"frequency_cm-1": 291, "symmetry": "B1g", "allowed_in": "Raman", "gruneisen_parameter": 1.61, "slope_cm-1_per_GPa": 2.9, "kinetic_energy_and_motion": "Si 100%; stretches Pt–Si"}, {"frequency_cm-1": 295, "symmetry": "Eg", "allowed_in": "Raman", "gruneisen_parameter": 1.65, "slope_cm-1_per_GPa": 3.0, "kinetic_energy_and_motion": "Si 93%; stretches Pt–Si"}, {"frequency_cm-1": 314, "symmetry": "Eu", "allowed_in": "infrared", "gruneisen_parameter": 1.87, "slope_cm-1_per_GPa": 3.6, "kinetic_energy_and_motion": "Si 89%; stretches Pt–Si"}, {"frequency_cm-1": 330, "symmetry": "A2u", "allowed_in": "infrared", "gruneisen_parameter": 1.73, "slope_cm-1_per_GPa": 3.5, "kinetic_energy_and_motion": "Si 89%; stretches Pt–Si"}, {"frequency_cm-1": 347, "symmetry": "Eg", "allowed_in": "Raman", "gruneisen_parameter": 1.88, "slope_cm-1_per_GPa": 4.0, "kinetic_energy_and_motion": "Si 90%; stretches Pt–Si"}, {"frequency_cm-1": 374, "symmetry": "A2u", "allowed_in": "infrared", "gruneisen_parameter": 2.11, "slope_cm-1_per_GPa": 4.8, "kinetic_energy_and_motion": "Si 97%; stretches Pt–Si"}, {"frequency_cm-1": 387, "symmetry": "A1g", "allowed_in": "Raman", "gruneisen_parameter": 2.45, "slope_cm-1_per_GPa": 5.8, "kinetic_energy_and_motion": "Si 97%; stretches Pt–Si"}], "bulk_modulus_GPa": 164, "percent_change_of_axes_for_1_percent_of_volume": {"a": 0.39, "c": 0.22}}, "ground_state": {"method": "r²SCAN", "program": "dft", "energy_above_hull_meV_per_atom": 0, "magnetic_order": "antiferromagnetic", "kind_of_order_is_decided_in_this_method": false}, "notes_on_the_results": {"notes": ["If it's really a metal, free electrons largely hide the infrared lines.", "A separate calculation of its harmonic spectrum, by frozen waves, found no imaginary mode at its own wavevectors.", "The remaining notes are on the crystal's structure and ground state.", "The magnetic order is undecided, since the lowest states are too close to rank with confidence."]}, "run_times": {"this_property": ["r²SCAN relaxation in a fixed cell, 8 runs (20 atoms, 294 k-points, spin-polarised): from 67 s (2 steps) to 1.8 min (3 steps) on 16 vCPUs (AMD EPYC), summing to 12 min.", "r²SCAN finite-difference Γ-point phonons with their ground state, 3 runs (20 atoms, 294 k-points, spin-polarised): 55 to 67 min each on 16 vCPUs (Intel Xeon), summing to 3.1 h.", "Together these used 53 vCPU-hours."]}}